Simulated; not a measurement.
{"formula": "La2I3Cl3", "space_group": "P-6", "property": "refractive index and optical absorption", "method": {"name": "r²SCAN+rVV10 by independent particles, moved to HSE06's gap, without excitons, local fields, phonons or spin–orbit coupling", "program": "dft", "known_error": "In our tests on 54 crystals with direct gaps over 1.2 eV, it missed the refractive index measured below the gap by 3% on average, while Abbe numbers were about a quarter too high, and absorption near the edge was often only half the measured."}, "notes": ["If p, d or f levels of I form a band edge, spin–orbit coupling mixes them, which can brighten a weak or forbidden transition, though not one that parity forbids. r²SCAN+rVV10 misplaces the f levels of La, so the transitions from or to them are unreliable.", "The onsets share the error of HSE06's gap. In our tests on 150 semiconductors to which it gave 1 to 4 eV, HSE06 missed the measured gap by 0.3 eV on average, and was up to about 1 eV too narrow in ionic ones.", "The remaining notes are on the crystal's structure and ground state.", "The gap of a halide in r²SCAN+rVV10 is typically 25 to 35% too narrow, by our tests.", "With spin–orbit coupling a gap in r²SCAN+rVV10 is usually too narrow, so it needn't be nearer the real one than the gap without."], "caution": "Some of these results are doubtful; see the notes after them.", "values": {"refractive_index_at_long_wavelengths": 2.13, "electronic_permittivity": 4.55, "refractive_index_at_589_nm": 2.21, "refractive_index_at_589_nm_by_polarisation": {"across c": 2.21, "along c": 2.22}, "birefringence_at_long_wavelengths": 0.016, "birefringence_at_589_nm": 0.016, "abbe_number": 20, "onset_of_direct_absorption_at_1_per_μm_eV": 3.91, "onset_above_band_gap_eV": 0.06, "onset_of_direct_absorption_at_10_per_μm_eV": 4.17, "direct_absorption_at_589_nm_per_μm": 0, "efficiency_of_an_ideal_solar_cell_0.5_μm_thick_by_direct_absorption_percent": 0.1}, "structure": {"cell": {"a": 8.081, "c": 4.488}, "sites": [["La", "1a", 0, 0, 0], ["La", "1d", "1/3", "2/3", 0.5], ["I", "3j", 0.0024, 0.4169, 0], ["Cl", "3k", 0.0114, 0.7662, 0.5]], "relaxed_in": "r²SCAN+rVV10", "starting_structure": "a calculated one from the Open Quantum Materials Database"}, "ground_state": {"method": "r²SCAN+rVV10", "program": "dft", "energy_above_hull_meV_per_atom": 22, "magnetic_order": "none"}, "notes_on_the_results": {"notes": ["Every transition is moved up by 0.74 eV, which makes the least direct gap 3.85 eV, as in HSE06. That is also its band gap.", "The transition across r²SCAN+rVV10's least direct gap, at Γ, is weak: its Kane energy 2|p|²/m is 0.47 eV, as a mean over polarisations (0.71 across c and 0.00 along c). That is summed over the 2 transitions within about 0.03 eV of the lowest. The first transition at that point whose mean Kane energy is 1 eV or more lies 1.66 eV higher.", "The polarisations' onsets lie close together: their spread, from where one reaches 1 per μm to where all do, is 0.06 eV.", "Up to 11 eV, the mean ε₂, smoothed by 0.1 eV, has a peak of 9.2 at 6.5 eV.", "Spin–orbit coupling, which is left out, narrows the least direct gap by 0.30 eV, and may move the onsets by as much."]}, "run_times": {"this_property": ["HSE06 single point with band energies (8 atoms, 45 k-points, bands at 4 k-points): 13 s on 16 vCPUs (AMD EPYC).", "r²SCAN+rVV10 single point with independent-particle optics (8 atoms, 112 k-points, 116 bands, k·p interpolation between the k-points): 76 s on 4 vCPUs (Intel Xeon).", "r²SCAN+rVV10 single point with independent-particle optics (8 atoms, 112 k-points, 1 k-point for the optics, 43 empty bands): 45 s on 4 vCPUs (Intel Xeon).", "Together these used 12 vCPU-minutes."]}}